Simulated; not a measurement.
{"formula": "AgBi2IrO6", "space_group": "R3", "property": "optical response and colour of a metal", "method": {"name": "r²SCAN", "program": "dft", "known_error": "In our tests on 21 metals, its reflectance near 633 nm missed the measured one by 4 percentage points in the median, but by 19 to 28 in copper, TiN and AuAl₂, and in an earlier test by 38 in VN."}, "notes": ["The spectrum is that of independent particles, without local fields or spin–orbit coupling. The free electrons' damping isn't calculated, but taken as 0.1 eV. The transitions between bands are smeared by 0.1 eV, and their lifetimes, which would smooth peaks and dips, are left out.", "A reflectance is a flat surface's at normal incidence, and the colour is that of its mirror reflection in daylight. They and ε are means over polarisations. The film is free-standing and has that mean ε, and the sunlight is AM1.5G. The sphere is far smaller than the wavelength, and a value for a range is a mean over photon energy. The dip is the lowest clear local minimum from 390 to 750 nm, and its place is only rough.", "The remaining notes are on the crystal's structure and ground state.", "r²SCAN puts Cu's and Ag's filled d levels too high, so such a compound's gap is typically 0.8 to 1.5 eV too narrow, and can close."], "caution": "Some of these results are doubtful; see the notes after them.", "values": {"unscreened_plasma_energy_of_free_electrons_eV": null, "polarisation_of_plasmon_and_onset": "none, as they are those of the mean ε", "lowest_plasmon_eV": null, "interband_onset_eV": null, "reflectance_percent": {"450 nm": 18, "550 nm": 18, "633 nm": 16, "650 nm": 15}, "permittivity_at_633_nm": {"ε1": 4.1, "ε2": 2.8}, "dip_in_reflectance": {"wavelength_nm": 660, "reflectance_percent": 15}, "interband_ε2": {"0.5 eV": 31, "0.75 eV": 27, "1 eV": 10, "1.25 eV": 2.0, "1.5 eV": 3.3, "2 eV": 2.9, "3 eV": 2.7, "5 eV": 4.4}, "colour_CIELAB": {"L*": 50, "a*": 1, "b*": 0, "C*": 1}, "sunlight_absorbed_by_an_opaque_piece_percent": 70, "daylight_through_a_10_nm_film_percent": 70, "width_of_hyperbolic_range_eV": 0.05, "absorption_of_a_small_sphere_in_water_um2_per_um3": {"400 to 700 nm": 11, "700 to 1350 nm": 16}, "mean_interband_ε2_from_800_to_2500_nm": 13}, "structure": {"cell": {"a": 5.768, "c": 14.811}, "sites": [["Ag", "3a", 0, 0, 0], ["Bi", "3a", 0, 0, 0.2277], ["Bi", "3a", 0, 0, 0.7474], ["Ir", "3a", 0, 0, 0.5387], ["O", "9b", 0.0539, 0.3522, 0.1368], ["O", "9b", 0.0704, 0.6734, 0.2898]], "relaxed_in": "r²SCAN", "starting_structure": "a calculated one from the Alexandria database"}, "ground_state": {"method": "r²SCAN", "program": "dft", "energy_above_hull_meV_per_atom": 74, "magnetic_order": "none"}, "notes_on_the_results": {"notes": ["In this method it is a semimetal, whose few free carriers depend on how the Fermi level is smeared. Their plasma energy comes out about 0.5 eV (0.6 across c and 0.3 along c), which is too rough to count as a value, and the plasmon gets none either.", "Up to 8 eV, the mean ε₂ of the transitions between bands has local peaks of 3.8 at 2.2 eV and 7.4 at 6.2 eV. It is already over 1 at 0.3 eV, the lowest energy that is looked at, so no onset is given.", "At 633 nm, depending on the polarisation, it reflects 13% across c and 22% along c, a contrast of 9 points.", "Between 0.5 and 5 eV, a small sphere of it in water absorbs with its most prominent peak at 1.26 eV, where its cross-section for each volume is 41 μm² per μm³ and ε is −3.6 + 2.3i for the polarisation that absorbs most. The sphere's plasmon needs ε₁ near −3.5 and a small ε₂.", "From 1.24 eV to 1.29 eV the crystal is hyperbolic: ε₁ is negative for one polarisation and positive for another, and in both larger in size than ε₂. The loss matters least at 1.26 eV, where ε is −3.6 + 2.3i across c and 2.1 + 1.3i along c. Its lower end is set by the positive ε₁, and just beyond it ε is 1.4 + 1.7i along c. Its upper end is set by the negative ε₁, and just beyond it ε is −2.1 + 2.5i across c."]}, "run_times": {"this_property": ["r²SCAN single point with independent-particle optics (10 atoms, 6×6×6 k-mesh, 50 empty bands): 85 min on 4 vCPUs (AMD EPYC)."]}}